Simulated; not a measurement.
{"formula": "Hf3ZrO8", "space_group": "P-1", "property": "phonon spectrum", "method": {"name": "harmonic phonons by finite displacements in r²SCAN", "program": "The DFT code for the forces and phonopy 4.13 for the interpolation, with our own scripts for the force constants and sums", "known_error": "In our tests of r²SCAN on insulators without moments, the highest optical frequency at Γ, without any longitudinal shift, was typically 1.3% from the measured one (91 crystals) and the entropy at 298 K 1.2% (62), with nine in ten within about 6 and 4%, but one soft polar mode was 30% too low."}, "notes": ["The force constants are from frozen waves at 12 distinct wavevectors, on a superlattice that is at least 10 Å across.", "The LO–TO splitting is from Born charges and ε∞ found by perturbation theory with r²SCAN.", "The optical frequencies at Γ are without the shift of the longitudinal modes.", "The sums over the modes are given whether or not the crystal survives to each temperature, and leave out anharmonicity and thermal expansion.", "An instability between the calculated wavevectors could be missed, as could a weak one to a uniform strain.", "The Debye temperature is that of a Debye spectrum with the same mean frequency, and can lie far from the usual one, which rests on the sound waves.", "The dispersion's lines are in the reciprocal axes of the conventional cell, and run from Γ up to the wave that doubles the primitive cell. A point with * is interpolated, which is least sure for the lowest branches, and can make a real mode imaginary. At ζ = 0 the longitudinal modes have their shift for that direction.", "Wavevectors q are in the reciprocal axes of the conventional cell.", "The values leave out spin–orbit coupling.", "The remaining notes are on the crystal's structure and ground state.", "The gap in r²SCAN is typically 20 to 30% too narrow, by our tests."], "values": {"has_imaginary_modes": false, "highest_frequency_cm-1": 803, "optical_frequencies_at_gamma_cm-1": [88, 97, 106, 110, 115, 135, 137, 140, 147, 154, 162, 171, 179, 188, 192, 203, 217, 223, 231, 235, 236, 252, 262, 267, 276, 283, 290, 293, 314, 320, 330, 332, 333, 334, 339, 342, 347, 374, 381, 387, 389, 391, 404, 473, 478, 480, 486, 489, 496, 503, 508, 513, 514, 545, 550, 552, 564, 587, 592, 593, 623, 651, 654, 723, 723, 727, 750, 758, 765], "highest_longitudinal_frequency_at_gamma_cm-1": 803, "frequencies_at_zone_boundary_cm-1": {"q = (0, 0, 1/2)": [50, 50, 62, 62, 100, 106, 116, 124, 132, 133, 141, 145, 157, 162, 167, 169, 173, 175, 194, 208, 242, 242, 249, 252, 261, 266, 271, 274, 281, 283, 308, 309, 320, 323, 327, 331, 338, 340, 357, 361, 376, 379, 383, 384, 418, 421, 475, 483, 485, 487, 491, 495, 518, 518, 543, 543, 546, 547, 564, 565, 597, 598, 608, 612, 699, 701, 725, 729, 745, 748, 762, 763], "q = (0, 1/2, 0)": [81, 83, 102, 106, 107, 111, 128, 128, 135, 142, 144, 149, 173, 177, 182, 185, 190, 203, 206, 209, 223, 232, 242, 245, 248, 251, 254, 269, 279, 284, 288, 295, 332, 334, 358, 363, 375, 378, 380, 386, 404, 406, 441, 446, 448, 455, 460, 462, 474, 478, 486, 487, 488, 489, 501, 502, 561, 563, 566, 567, 580, 582, 639, 640, 647, 651, 697, 699, 744, 745, 750, 753], "q = (1/2, 0, 0)": [85, 92, 93, 106, 108, 113, 114, 121, 131, 133, 133, 138, 143, 173, 178, 183, 199, 200, 203, 215, 226, 238, 243, 243, 247, 251, 261, 266, 274, 293, 295, 299, 311, 331, 335, 339, 340, 354, 362, 362, 376, 409, 410, 420, 421, 446, 448, 458, 468, 489, 491, 501, 519, 525, 529, 544, 554, 554, 561, 563, 571, 572, 578, 612, 645, 671, 720, 724, 733, 736, 778, 799], "q = (1/2, 0, 1/2)": [91, 92, 98, 98, 111, 112, 120, 127, 129, 132, 135, 136, 161, 163, 165, 180, 198, 199, 205, 206, 230, 235, 239, 249, 256, 257, 260, 263, 265, 270, 308, 310, 330, 331, 334, 340, 350, 352, 358, 358, 391, 393, 406, 407, 430, 434, 455, 456, 470, 475, 486, 491, 531, 533, 538, 539, 555, 556, 564, 565, 566, 566, 599, 600, 663, 666, 698, 699, 761, 762, 777, 777], "q = (1/2, 1/2, 0)": [93, 95, 104, 111, 114, 118, 119, 122, 126, 128, 138, 145, 149, 154, 173, 182, 194, 200, 212, 226, 229, 232, 238, 253, 258, 264, 274, 281, 286, 287, 314, 322, 328, 332, 370, 375, 383, 388, 391, 394, 398, 407, 448, 452, 459, 461, 468, 470, 473, 474, 480, 485, 509, 514, 516, 519, 520, 520, 544, 545, 548, 552, 602, 605, 649, 650, 707, 708, 732, 734, 780, 782], "q = (0, 1/2, 1/2)": [93, 95, 98, 98, 112, 117, 119, 121, 138, 142, 144, 145, 172, 173, 187, 193, 193, 199, 210, 210, 215, 232, 241, 244, 247, 252, 264, 267, 281, 284, 289, 292, 345, 347, 350, 353, 379, 380, 383, 384, 417, 420, 422, 423, 453, 459, 461, 465, 472, 472, 476, 477, 496, 497, 499, 501, 569, 569, 571, 574, 587, 591, 594, 594, 684, 688, 689, 689, 746, 746, 749, 750], "q = (1/2, 1/2, 1/2)": [100, 101, 104, 106, 112, 116, 120, 121, 136, 136, 140, 146, 149, 159, 160, 164, 200, 202, 213, 219, 221, 238, 240, 245, 248, 270, 277, 278, 302, 303, 308, 308, 350, 353, 357, 358, 387, 390, 391, 394, 416, 422, 425, 426, 449, 453, 457, 459, 488, 488, 493, 494, 503, 503, 510, 511, 533, 534, 535, 538, 574, 575, 576, 581, 673, 675, 676, 678, 762, 763, 765, 765]}, "dispersion_cm-1": {"(ζ, 0, 0)": {"ζ = 0": [0, 0, 0, 88, 97, 106, 110, 115, 135, 137, 140, 147, 154, 162, 171, 179, 188, 192, 203, 217, 231, 231, 236, 241, 252, 263, 267, 276, 283, 290, 293, 320, 329, 332, 333, 334, 338, 342, 347, 374, 381, 387, 389, 391, 404, 452, 473, 478, 481, 486, 489, 496, 508, 513, 514, 545, 550, 552, 564, 587, 592, 593, 620, 623, 651, 654, 723, 723, 750, 758, 765, 799], "ζ = 1/4": [49, 61, 98, 100, 101, 107, 110, 123, 131, 132, 140, 142, 143, 155, 165, 180, 186, 201, 212, 219, 228, 240, 243, 245, 252, 258, 265, 270, 274, 291, 295, 308, 322, 330, 333, 338, 339, 360, 366, 371, 376, 380, 384, 402, 415, 452, 463, 464, 480, 489, 491, 496, 516, 519, 526, 541, 551, 552, 567, 575, 578, 580, 599, 617, 649, 664, 722, 724, 741, 745, 772, 799], "ζ = 1/2": [85, 92, 93, 106, 108, 113, 114, 121, 131, 133, 133, 138, 143, 173, 178, 183, 199, 200, 203, 215, 226, 238, 243, 243, 247, 251, 261, 266, 274, 293, 295, 299, 311, 331, 335, 339, 340, 354, 362, 362, 376, 409, 410, 420, 421, 446, 448, 458, 468, 489, 491, 501, 519, 525, 529, 544, 554, 554, 561, 563, 571, 572, 578, 612, 645, 671, 720, 724, 733, 736, 778, 799]}, "(0, ζ, 0)": {"ζ = 0": [0, 0, 0, 88, 97, 106, 110, 115, 135, 137, 140, 147, 154, 162, 171, 179, 188, 192, 203, 217, 225, 231, 235, 236, 253, 264, 267, 276, 283, 290, 293, 317, 320, 332, 333, 334, 337, 340, 347, 362, 374, 381, 387, 391, 404, 473, 478, 480, 486, 489, 495, 497, 508, 513, 514, 545, 550, 552, 564, 587, 592, 593, 623, 650, 654, 655, 723, 723, 729, 750, 758, 765], "ζ = 1/4*": [48, 50, 94, 100, 108, 111, 115, 124, 131, 141, 145, 151, 155, 161, 177, 181, 184, 187, 206, 219, 228, 236, 243, 245, 248, 256, 260, 274, 275, 288, 291, 312, 324, 344, 348, 352, 358, 364, 370, 375, 380, 387, 396, 401, 414, 463, 465, 476, 481, 483, 487, 496, 503, 518, 518, 528, 545, 548, 570, 583, 587, 589, 627, 647, 651, 655, 708, 712, 733, 750, 755, 759], "ζ = 1/2": [81, 83, 102, 106, 107, 111, 128, 128, 135, 142, 144, 149, 173, 177, 182, 185, 190, 203, 206, 209, 223, 232, 242, 245, 248, 251, 254, 269, 279, 284, 288, 295, 332, 334, 358, 363, 375, 378, 380, 386, 404, 406, 441, 446, 448, 455, 460, 462, 474, 478, 486, 487, 488, 489, 501, 502, 561, 563, 566, 567, 580, 582, 639, 640, 647, 651, 697, 699, 744, 745, 750, 753]}, "(0, 0, ζ)": {"ζ = 0": [0, 0, 0, 88, 97, 106, 110, 115, 135, 137, 140, 147, 154, 162, 171, 180, 188, 193, 203, 217, 223, 231, 235, 236, 261, 267, 271, 279, 283, 290, 293, 314, 320, 330, 332, 334, 334, 339, 347, 371, 374, 382, 387, 389, 391, 470, 473, 478, 484, 486, 489, 502, 508, 513, 514, 545, 550, 552, 562, 564, 589, 592, 623, 650, 654, 723, 723, 727, 745, 750, 758, 765], "ζ = 1/4*": [25, 32, 54, 72, 88, 108, 117, 125, 133, 136, 140, 147, 156, 156, 169, 176, 179, 187, 197, 211, 231, 238, 242, 247, 261, 266, 271, 277, 282, 285, 301, 313, 321, 325, 329, 332, 336, 340, 350, 367, 375, 381, 385, 386, 400, 446, 472, 482, 484, 489, 493, 496, 514, 516, 524, 545, 548, 556, 559, 564, 587, 600, 620, 623, 678, 715, 725, 728, 745, 749, 760, 764], "ζ = 1/2": [50, 50, 62, 62, 100, 106, 116, 124, 132, 133, 141, 145, 157, 162, 167, 169, 173, 175, 194, 208, 242, 242, 249, 252, 261, 266, 271, 274, 281, 283, 308, 309, 320, 323, 327, 331, 338, 340, 357, 361, 376, 379, 383, 384, 418, 421, 475, 483, 485, 487, 491, 495, 518, 518, 543, 543, 546, 547, 564, 565, 597, 598, 608, 612, 699, 701, 725, 729, 745, 748, 762, 763]}}, "density_of_states": {"bin_width_cm-1": 50, "percent_of_modes": [0, 4, 12, 8, 8, 10, 7, 9, 5, 9, 7, 7, 2, 3, 4, 4, 0]}, "mean_frequency_cm-1": 370, "mean_frequency_by_element_cm-1": {"Hf": 167, "Zr": 241, "O": 462}, "debye_temperature_of_the_mean_frequency_K": 710, "widest_gap_cm-1": 0, "zero_point_energy_meV_per_atom": 68.9, "vibrational_free_energy_meV_per_atom": {"50 K": 69, "100 K": 67, "200 K": 59, "298 K": 44, "600 K": -38, "1000 K": -203}, "vibrational_entropy_J_per_K_mol_atoms": {"50 K": 1.0, "100 K": 4.1, "200 K": 11.6, "298 K": 18.3, "600 K": 33.1, "1000 K": 45.2}, "isochoric_heat_capacity_J_per_K_mol_atoms": {"50 K": 2.4, "100 K": 7.2, "200 K": 14.7, "298 K": 18.8, "600 K": 23.0, "1000 K": 24.2}, "isochoric_specific_heat_at_298_K_J_per_g_K": 0.299, "mean_on_site_force_constant_N_per_m": {"Hf": 376, "Zr": 370, "O": 227}, "rms_displacement_along_one_axis_at_298_K_Å": {"Hf": 0.052, "Zr": 0.053, "O": 0.071}, "rms_displacement_along_one_axis_at_0_K_Å": {"Hf": 0.026, "Zr": 0.031, "O": 0.052}, "rms_displacement_by_axis_at_298_K_Å": {"Hf": {"a": 0.053, "b": 0.052, "c": 0.051}, "Zr": {"a": 0.054, "b": 0.053, "c": 0.052}, "O": {"a": 0.07, "b": 0.071, "c": 0.073}}}, "structure": {"cell": {"a": 5.124, "b": 5.304, "c": 10.385, "alpha": 89.94, "beta": 89.92, "gamma": 80.54}, "sites": [["Hf", "2i", 0.2232, 0.2082, 0.4791], ["Hf", "2i", 0.2236, 0.2084, 0.9794], ["Hf", "2i", 0.2244, 0.7089, 0.7712], ["Zr", "2i", 0.224, 0.7088, 0.2711], ["O", "2i", 0.0497, 0.9791, 0.1281], ["O", "2i", 0.0504, 0.4769, 0.1206], ["O", "2i", 0.0526, 0.9777, 0.6284], ["O", "2i", 0.0536, 0.4797, 0.6207], ["O", "2i", 0.4289, 0.3458, 0.8335], ["O", "2i", 0.4303, 0.342, 0.3333], ["O", "2i", 0.4306, 0.844, 0.4175], ["O", "2i", 0.4314, 0.8451, 0.9164]], "relaxed_in": "r²SCAN", "starting_structure": "an ordered model of a disordered alloy, made by putting other elements into a structure from the Materials Project or the Crystallography Open Database and relaxing it with the learned potential PET-OMat"}, "ground_state": {"method": "r²SCAN", "program": "dft", "energy_above_hull_meV_per_atom": 0, "magnetic_order": "none"}, "notes_on_the_results": {"notes": ["The zone's boundary is listed only where a wave doubles the cell. The softest mode there has 75% of its kinetic energy on Hf and 15% on O, and moves the atoms mostly along b. Hf moves furthest.", "The spectrum has no gap wider than 6 cm⁻¹."]}, "run_times": {"this_property": ["r²SCAN single point, 478 runs: from 12 s (24 atoms, 48 k-points) to 1.9 min (96 atoms, 12 k-points) on 16 vCPUs (AMD EPYC), summing to 5.4 h.", "r²SCAN DFPT permittivity and Born charges with their ground state (24 atoms, 40 k-points, further k-points of its own for the field's response): 30 s on 16 vCPUs (AMD EPYC).", "phonopy, phonon spectrum and thermal properties from given force constants (24 atoms): 33 s on 4 vCPUs (Intel Xeon).", "phonopy, phonon density of states from given force constants (24 atoms): 12 s on 4 vCPUs (Intel Xeon).", "phonopy, phonon dispersion from given force constants (24 atoms): 2 s on 4 vCPUs (Intel Xeon).", "Together these used 87 vCPU-hours."]}}